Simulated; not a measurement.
{"formula": "BaCu2GeS4", "space_group": "P3_121", "property": "the band gap in LAK, TASK, mTASK or HLE17, semilocal stand-ins for a hybrid", "method": {"name": "a meta-GGA made for gaps, starting from the crystal as relaxed in r²SCAN", "program": "VASP 6.6.1", "settings": {"functional": "TASK"}, "run_in": "TASK", "in_general": "Each meta-GGA is self-consistent on the ground state's structure and magnetic order, without spin–orbit coupling. Against measured gaps, our mean signed errors for s–p semiconductors and for insulators over 4.5 eV were: TASK +0.1 and −0.5 eV, mTASK +0.4 and +0.5, LAK −0.2 and −2.4, HLE17 −0.3 and −1.7, and r²SCAN −0.6 and −2.5. All were low for oxides with empty d shells, and TASK averaged −0.7 in oxides and fluorides. VASP gives the levels, and our own scripts find the band edges. Any check in GPAW calls Libxc through a wrapper of our own for LAK and HLE17, and makes some of its PAW files afresh."}, "values": {"band_gap_in_TASK_in_eV": 1.85, "excess_of_the_least_direct_gap_over_the_band_gap_in_TASK_in_eV": 0.12}, "structure": {"cell": {"a": 6.229, "c": 15.446}, "sites": [["Ba", "3a", 0.4318, 0, "1/3"], ["Cu", "6c", 0.0684, 0.4218, 0.4221], ["Ge", "3b", 0.2886, 0, "5/6"], ["S", "6c", 0.0461, 0.5306, 0.0528], ["S", "6c", 0.0944, 0.7632, 0.498]], "relaxed_in": "r²SCAN", "starting_structure": "a measured one from the Crystallography Open Database"}, "notes_on_the_results": {"notes": ["Band gap in TASK, by VASP, on the structure that r²SCAN gave: 1.85 eV, indirect, from a point near k = (0, 0, 0.19) to K. The least direct gap is 1.98 eV, at Γ. Here k is in the reciprocal axes of the conventional cell.", "Band gap in r²SCAN itself, by our DFT code in the ground state: 1.46 eV, direct, at Γ."], "on_the_method": {"caveats": ["It was published in P3₁, but has P3₁21 within 0.1 Å."]}}, "run_times": {"this_calculation": ["VASP, TASK ground state and band-edge search (24 atoms, 36 k-points): 38 min on 16 vCPUs (AMD EPYC)."]}}